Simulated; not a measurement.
{"series": "Sn on the In site of amorphous In₃GaZn₂O₈ in a stack of amorphous HfO₂ on amorphous In₃GaZn₂O₈, by its depth at interface 2, amorphous In₃GaZn₂O₈ over amorphous HfO₂", "what_changes": "its depth, and with it the local bonds and strain, and the potential of any built-in field, which in a glass is an accident of this small cell", "about": "These values are gathered from the members' own records, and the series may have further members that aren't given here. A pair of members is compared in the methods that have both. The methods disagree on it if two put it in opposite orders, each by more than any stated margin, and it's otherwise too close to tell if one is within that margin. Signs are counted likewise. A percentage is null where the mean size is within the margin. Agreement between methods doesn't show that they're right.", "quantities": [{"quantity": "the formation energy of charge +1, in eV, with atoms exchanged with their elements and the Fermi level at the valence edge of amorphous In₃GaZn₂O₈", "methods_and_checks": ["Plane-wave PAW DFT, with waves that fade out about a cutoff of 510 eV and end at 561, the one k-point (¼, ¼, ¼) and 0.01 eV of Gaussian smearing. The meta-GGA r²SCAN and the screened hybrid HSE06 each relaxed all the atoms, at a fixed lattice. Each cell is a periodic stack of 200 to 350 atoms or so, and a charge's images are corrected for in a model of layered dielectrics. Each charge has the lowest form that a search found near that site with the charge kept at the defect. Where a level lies outside the stack's gap, one of its charges is only metastable, and may lie several eV over a form that gives its carrier to the bands. A layer's band edges are calculated apart, in the same functional on a k-mesh, and lined up by the potential at its inner atoms. They are the bulk material's, and lack a thin layer's confinement, though a monolayer's are those of the lone sheet. A crystal's have r²SCAN's shift from spin–orbit coupling, which nothing else has, and a glass's lie in the tails of its bands. Against 10 measured levels of dangling bonds at Si and SiC under SiO₂, HSE06 was 0.58 eV off on average (28% of the gap). That failed our check, as it did no better between like cases than predicting no change. On Si its +1/0 levels were on average 0.31 eV too low (28%), and its 0/−1 levels 0.13 eV too high (12%). On SiC those of a C adatom over a second-layer C, which may not be the measured centre, were 2.01 eV too high (62%). Against 46 measured levels of main-group defects in bulk crystals, placed in the middle of such stacks' channels, HSE06 gave a value for 43, and was 0.13 eV off on average (7% of the gap). That missed our marks, but beat predicting no change between like cases. Against 24 measured levels of transition metals placed likewise, HSE06 was 0.18 eV off on average (13% of the gap). That passed our check. Against 9 measured levels in insulators, which are less surely assigned, HSE06 gave a value for 7, and was 0.54 eV off on average (8% of the insulator's calculated gap), mostly too low. That missed our marks, but beat predicting no change between like cases. Against 36 measured valence offsets at insulators, HSE06 was 0.73 eV off on average (36% of their size), mostly too low. That missed our marks, but beat predicting no change between like cases. HSE06's isotropic hyperfine couplings were a median of 22% from 9 measured ones. That missed our marks, but beat predicting no change between like cases."], "members": [{"member": "0.9 Å into the amorphous In₃GaZn₂O₈ from interface 2, amorphous In₃GaZn₂O₈ over amorphous HfO₂ (at In39, which was bonded to six O)", "HSE06": -2.1, "HISS": -2.5, "r²SCAN": -1.15}, {"member": "1.8 Å into the amorphous In₃GaZn₂O₈ from interface 2, amorphous In₃GaZn₂O₈ over amorphous HfO₂ (at In32, which was bonded to six O)", "HSE06": -2.01, "HISS": -2.35, "r²SCAN": -1.08}, {"member": "2.4 Å into the amorphous In₃GaZn₂O₈ from interface 2, amorphous In₃GaZn₂O₈ over amorphous HfO₂ (at In13, which was bonded to six O)", "HSE06": -2.52, "HISS": -2.96, "r²SCAN": -1.51}, {"member": "4.0 Å into the amorphous In₃GaZn₂O₈ from interface 2, amorphous In₃GaZn₂O₈ over amorphous HfO₂ (at In36, which was bonded to five O)", "HSE06": -2.11, "HISS": -2.51, "r²SCAN": -1.15}, {"member": "6.3 Å into the amorphous In₃GaZn₂O₈ from interface 2, amorphous In₃GaZn₂O₈ over amorphous HfO₂ (at In25, which was bonded to five O)", "HSE06": -2.1, "HISS": -2.49, "r²SCAN": -1.12}], "agreement": {"margin": 0.05, "all methods": {"on_each_member's_sign": {"agree": 5, "disagree": 0}, "on_each_pair's_order": {"agree": 6, "disagree": 0, "too_close_to_tell": 4}}, "HISS against HSE06": {"on_each_member's_sign": {"agree": 5, "disagree": 0}, "on_each_pair's_order": {"agree": 7, "disagree": 0, "too_close_to_tell": 3}, "mean_difference": -0.394, "mean_absolute_difference_as_percent_of_the_mean_size": 18.2, "mean_absolute_difference_in_changes_between_members_as_percent_of_their_mean_size": 20.4}, "r²SCAN against HSE06": {"on_each_member's_sign": {"agree": 5, "disagree": 0}, "on_each_pair's_order": {"agree": 6, "disagree": 0, "too_close_to_tell": 4}, "mean_difference": 0.966, "mean_absolute_difference_as_percent_of_the_mean_size": 44.6, "mean_absolute_difference_in_changes_between_members_as_percent_of_their_mean_size": 18.4}}}]}